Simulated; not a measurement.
{"formula": "BaPdO2", "space_group": "P4/mmm", "property": "plasma frequency and Fermi velocity", "method": {"name": "r²SCAN", "program": "The DFT code and BoltzTraP2 26.3.1", "known_error": "In our tests on 28 metals, its plasma frequencies missed the measured ones by 13% in the median and were mostly too high, most of all in the magnets Fe and FeSn, at 1.7 and 2.6 times the measured."}, "notes": ["BoltzTraP2 interpolated the bands from 294 irreducible k-points. The sums over the Fermi surface are at 300 K, without spin–orbit coupling. The plasma frequency is Drude's, unscreened. All electrons are taken to have one mean free path λ, which isn't calculated. Correlations that make electrons heavier are left out."], "caution": "The crystal's structure or ground state is in some doubt; see the notes after the results.", "structure": {"cell": {"a": 4.103, "c": 3.776}, "sites": [["Ba", "1a", 0, 0, 0], ["Pd", "1d", 0.5, 0.5, 0.5], ["O", "2e", 0, 0.5, 0.5]], "relaxed_in": "r²SCAN", "starting_structure": "a calculated one from the Alexandria database"}, "values": {"plasma_frequency_eV": 2.89, "rms_fermi_velocity_1e5_m_per_s": 3.74, "resistivity_times_mean_free_path_1e-16_ohm_m2": 29.7, "lowest_plasma_frequency_eV": 1.03, "highest_plasma_frequency_eV": 3.47, "resistivity_times_mean_free_path_along_best_axis_1e-16_ohm_m2": 22.4, "resistivity_times_mean_free_path_along_worst_axis_1e-16_ohm_m2": 85.0}, "ground_state": {"method": "r²SCAN", "program": "dft", "energy_above_hull_meV_per_atom": 66, "magnetic_order": "none"}, "notes_on_the_results": {"notes": ["The plasma frequency is 3.47 eV in the ab plane and 1.03 along c, with a root mean square of 2.89. On their own k-mesh, these sums have 0.36 states per eV and atom at the Fermi level.", "The resistivity times λ is 22.4 × 10⁻¹⁶ Ω m² in the ab plane and 85.0 along c, with a harmonic mean of 29.7.", "The remaining notes are on the crystal's structure and ground state.", "The crystal's relaxation began in space group Cmme with 8 atoms in the primitive cell, and ended within 0.03 Å of the higher symmetry of space group P4/mmm.", "The crystal lies 66 meV per atom above another structure of this formula, one from our own calculations in space group Pnma."]}, "run_times": {"this_property": ["r²SCAN single point with band energies, 3 runs (4 atoms, 686 k-points): from 15 s (bands at 120 k-points) to 15 s (bands at 320 k-points) on 4 vCPUs (Intel Xeon), summing to 45 s.", "BoltzTraP2, band interpolation and Boltzmann transport, 2 runs (4 atoms, 4 bands): 5 s (120 irreducible k-points) and 6 s (294 irreducible k-points) on 4 vCPUs (AMD EPYC).", "Together these used 3.7 vCPU-minutes."]}}